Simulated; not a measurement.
{"formula": "Ba2YInSe5", "space_group": "Cmc2_1", "property": "the band gap as a Kohn–Sham gap plus an explicit derivative discontinuity", "method": {"name": "the GLLB-SC potential, starting from the crystal as relaxed in r²SCAN+rVV10", "program": "GPAW 26.7.0", "run_in": "GLLB-SC", "in_general": "Kuisma and colleagues' potential (2010) models exact exchange, and jumps when an electron is added. It runs self-consistently on the ground state's structure, in any antiferromagnetic order, without spin–orbit coupling. Against measured gaps (Tran and Blaha's list, 2017), at measured cells, ours err by 0.35 eV without bias for 29 common s–p semiconductors. They average 0.8 eV too high for 19 wide-gap insulators, and 0.9 too low for four copper(I) compounds. GPAW gives the levels and the discontinuity, and our own scripts find the band edges. Any check in JDFTx uses pseudopotentials from an atomic solver of our own, since it can't read GPAW's files."}, "structure": {"cell": {"a": 4.27, "b": 18.811, "c": 13.322}, "sites": [["Ba", "4a", 0, 0.1172, 0], ["Ba", "4a", 0, 0.1325, 0.3679], ["Y", "4a", 0, 0.2107, 0.6639], ["In", "4a", 0, 0.4482, 0.2449], ["Se", "4a", 0, 0.05, 0.6314], ["Se", "4a", 0, 0.291, 0.0238], ["Se", "4a", 0, 0.3129, 0.3127], ["Se", "4a", 0, 0.3568, 0.6813], ["Se", "4a", 0, 0.4948, 0.9163]], "relaxed_in": "r²SCAN+rVV10", "starting_structure": "a measured one from the Crystallography Open Database"}, "values": {"band_gap_in_GLLB-SC_in_eV": 2.33, "excess_of_the_least_direct_gap_over_the_band_gap_in_GLLB-SC_in_eV": 0}, "notes_on_the_results": {"notes": ["Band gap in GLLB-SC, by GPAW, on the structure that r²SCAN+rVV10 gave: 2.33 eV, direct, at Γ.", "The Kohn–Sham levels lie 1.63 eV apart, and the derivative discontinuity raises the empty ones by 0.69 eV.", "Band gap in r²SCAN+rVV10 itself, by our DFT code in the ground state: 1.58 eV, direct, at Γ."]}, "run_times": {"this_calculation": ["GPAW, GLLB-SC ground state and band-edge search (18 atoms, 20 k-points): 17 min on 16 vCPUs (Intel Xeon)."]}}